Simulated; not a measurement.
{"step": "RuHCl3* + H* → RuCl3* + H2*", "face": "RuAl(100)", "about": "Part of a network of reactions for the thermal atomic layer deposition of RuAl on itself. The slab was cut from the crystal at rev-vdW-DF2's lattice (a = 2.993 Å), and is 8.8 Å thick, with its lowest 57% of atoms held and Al outermost. In rev-vdW-DF2 it had the lowest surface energy of 8 endings of 5 low-index faces that aren't polar, each in its smallest cell, at chemical potentials midway between those of the film's equilibria with its two neighbouring solids. In rev-vdW-DF2's tests of this slab with Cl, CO and an adatom, a finer k-mesh than the energies' moved an energy of adsorption by up to 0.02 eV (0.9%), a wider cell (where the site was the same) by 0.02 eV (0.9%), and more held layers by 0.02 eV (1.2%), where the percentages are of those energies' mean size.", "method": "Plane-wave PAW DFT in our DFT code. rev-vdW-DF2 made the structures and vibrations, from starts that learned potentials proposed, and r²SCAN+rVV10, optB88-vdW and RPBE are single points on those structures. optB88-vdW is close kin to rev-vdW-DF2, so their agreement shows little, and RPBE has no dispersion, so it binds large fragments too weakly. A star marks what is adsorbed. Each fragment is alone in its cell on a clean face, where a film that grows is crowded and rough. Energies are electronic, with no zero-point energy unless they say so. The slab is Al48Ru36, with its lowest 48 atoms held, in a cell of 1.07 nm² by 30 Å, with a dipole correction. Its k-mesh is 2×2 shifted for structures and 3×3 for energies, which are extrapolated from a Gaussian smearing of 0.2 eV. Each energy had a search for lower electronic states. rev-vdW-DF2's also tested for a magnet, and the other methods have spin only where it found one. Wavenumbers are with the slab held still, so by the reduced mass the stretch of a bond to one of its atoms is too low, by up to about half where that atom is much the lighter. Reactants and products are each at their lowest found, and apart, from runs that aren't among those timed here. For a metal complex that any cycle doses, a whole silane, H2, O2, O3 and N2O, that is only among the forms in which it lands from the gas. Atoms count as bonded within 1.22 times the sum of their covalent radii plus 0.1 Å, and hollows of different stacking aren't told apart.", "search": "The learned potential PET-MAD began 18 scans and 40 guesses with the bonds half made, and refined the lowest, which it also tried at 24 other places. Another learned potential climbed from 32 copies of the lowest tops. DFT tried 2 of the lowest paths, and a lower one may exist. Moves between sites and conformers are taken to be faster than the step. One calculator jumped between all these structures, which is the likely cause of any warning on its trajectory's energy.", "known_errors": ["Against 15 barriers of small molecules on Ru, Rh, Ir and NiAl, derived from measurements (three are those of functionals that match molecular beams, one of them RPBE), the mean absolute error was 0.41 eV (46% of the mean size) in rev-vdW-DF2, 0.50 (55%) in r²SCAN+rVV10, 0.35 (39%) in optB88-vdW and 0.16 (18%) in RPBE. On average rev-vdW-DF2 put the 7 from the gas 0.56 eV (77%) too low, the 5 splittings on the surface 0.29 eV (31%) too low and the 3 recombinations 0.28 eV (22%) too high. In rev-vdW-DF2, 29 differences between them of over 0.2 eV (0.87 on average) were 58% off, and 86% had the right sign. So rev-vdW-DF2 missed our pass mark (0.2 eV and 25%, with differences under 50% off and 85% right in sign). RPBE met it. Trends between faces are barely tested. No measured case had a halogen, a precursor or a large ligand, or was on Mo or a silicide.", "In all 26 whole reactions that were checked against tabulated enthalpies (of metal halides, carbonyls and RuO₄), all four methods put the way from the gaseous precursor to the film too far uphill, by a mean 1.6 to 1.9 eV a molecule (47% to 57% of the mean size). Their spread doesn't show this error, and how it's shared among the steps is unknown.", "A random 162 steps were searched again on PET-MAD alone, about three times as hard and from another seed. In rev-vdW-DF2 its top was over 0.1 eV lower (about 14% of a typical barrier) in 24, and that much higher in 11. Only 10 of the lower ones were converged saddles that lead to the products, and those were at most 0.5 eV lower.", "As a test of the program alone, VASP made r²SCAN+rVV10 single points on the same structures for 1099 steps of smaller fragments without spin. Its barriers differed from our DFT code's by a mean 0.004 eV (0.6% of their mean size), and by at most 0.03."], "outcome": "In DFT a rough band between a minimum of the reactants and one of the products showed no saddle above both, so the top is the highest minimum on it.", "top_above_the_reactants_eV": {"rev-vdW-DF2": 1.18, "r²SCAN+rVV10": 1.31, "optB88-vdW": 1.2, "RPBE": 1.0, "range": "0.31 eV, 26% of their mean size (0.13 eV without RPBE)"}, "reaction_energy_eV": {"rev-vdW-DF2": 1.13, "r²SCAN+rVV10": 1.28, "optB88-vdW": 1.15, "RPBE": 1.0, "range": "0.28 eV, 25% of their mean size (0.15 eV without RPBE)", "signs": "agree"}, "rates": {"about": "By transition-state theory, at kT/h over the highest in free energy of the top and the two sides, with no tunnelling, diffusion or count of equivalent paths. Where two fragments meet, a constant is per site, and is to be multiplied by both coverages. The adsorbate's atoms vibrate harmonically on a rigid slab, with imaginary modes and those under 50 cm⁻¹ raised to that, which understates the entropy of what is loosely bound.", "°C": [200, 300, 400], "forward": {"rev-vdW-DF2_zero_point_change_to_the_top_eV": -0.1, "rev-vdW-DF2_prefactor_over_the_top_at_300_°C_per_s": "1.9e+17", "log10_rate_constant_per_s": {"rev-vdW-DF2": [5.0, 7.3, 8.9], "r²SCAN+rVV10": [3.5, 6.0, 7.8], "optB88-vdW": [4.9, 7.1, 8.8], "RPBE": [6.4, 8.4, 9.9], "range": [2.9, 2.4, 2.1], "range_without_RPBE": [1.5, 1.3, 1.1]}}, "backward": "In every method its free energy only falls, so it's at the theory's ceiling of kT/h, about 1e13 per s."}, "in_rev-vdW-DF2": {"apart": {"RuHCl3*": "Ru to 4 Al; Cl to 1 Al (×3); H to 1 Al", "H*": "H to 1 Al", "RuCl3*": "Ru to 4 Al and 1 Ru; Cl to 1 Al (×3)", "H2*": "no bond to the slab"}, "along_the_path": {"before": {"eV_against_the_top_on_the_structures_mesh": -1.3, "parting_Ru1–H5_Å": 1.64, "forming_H5–H6_Å": 1.98, "bonded": "Ru to 4 Al; Cl to 1 Al (×3); H to 1 Al"}, "top": {"eV_against_the_top_on_the_structures_mesh": 0.0, "parting_Ru1–H5_Å": 6.52, "forming_H5–H6_Å": 0.75, "bonded": "Ru to 4 Al and 1 Ru; Cl to 1 Al (×3)"}, "after": {"eV_against_the_top_on_the_structures_mesh": 0.0, "parting_Ru1–H5_Å": 6.52, "forming_H5–H6_Å": 0.75, "bonded": "Ru to 4 Al and 1 Ru; Cl to 1 Al (×3)"}}, "at_the_top": {"bonds_to_the_slab_Å": {"Ru1–Al(s)": [2.47, 2.61, 2.66, 2.67], "Ru1–Ru(s)": [3.05], "Cl2–Al(s)": [2.28], "Cl3–Al(s)": [2.29], "Cl4–Al(s)": [2.29]}, "own_bonds_Å": {"Ru1–Cl2": 2.82, "Ru1–Cl3": 2.39, "Ru1–Cl4": 2.39, "H5–H6": 0.75}, "bader_charge_e": -2.97, "bader_charges_e": {"Ru1": -0.74, "Cl2": -0.79, "Cl3": -0.72, "Cl4": -0.72, "H5": -0.0, "H6": 0.0}, "work_function_eV": {"clean": 3.36, "with_it": 4.62}, "d_band_centre_of_the_bonded_atoms_when_clean_eV": -1.24, "largest_move_of_a_slab_atom_Å": 0.29, "wavenumbers_cm-1": "98i 86i 23i 44 58 69 82 85 90 113 128 169 192 199 238 272 298 4307", "structure_Å": "Ru1 0.00 0.00 1.75; Cl2 2.67 0.52 2.49; Cl3 0.37 -2.27 2.39; Cl4 -0.50 2.25 2.39; H5 -3.45 1.12 7.16; H6 -2.87 0.73 7.43; Ru(s) 0.10 0.02 -1.30; Al(s) -0.32 2.07 0.11; Al(s) 2.12 0.42 0.29; Al(s) -1.91 -0.39 0.24; Al(s) 0.51 -2.04 0.11"}}, "doubts": ["Some of these results are doubtful; see the notes after them."], "notes_on_the_results": {"doubts": ["RuCl3* is 0.34 eV higher in rev-vdW-DF2 in the lowest pose found with no bond past the usual limit.", "The top has an imaginary mode, of 98i cm⁻¹, so a lower structure may lie near.", "The minimum just before the top, with the reactants side by side, lies 0.13 eV below them apart, so the barrier from there is that much higher."]}, "run_times": ["a search for a fragment's poses with the learned potential PET-MAD (89 atoms): 409 s on 16 vCPUs (AMD EPYC).", "a search for a step's saddles with the learned potential PET-MAD (90 atoms): 1,650 s on 16 vCPUs (AMD EPYC).", "rev-vdW-DF2 search for a saddle and its ends in our DFT code, with the learned potential PET-MAD choosing the steps, 2 runs (90 atoms): 724 to 1,377 s each on 16 vCPUs (AMD EPYC).", "rev-vdW-DF2 relaxation of a slab in our DFT code (84 atoms): 28 s on 16 vCPUs (AMD EPYC).", "rev-vdW-DF2 single point on a slab in our DFT code, with a search for lower electronic states, 3 runs (84 to 90 atoms): 17 to 350 s each on 16 vCPUs (AMD EPYC).", "r²SCAN+rVV10 single point on a slab in our DFT code, with a search for lower electronic states, 2 runs (84 to 90 atoms): 123 to 227 s each on 16 vCPUs (AMD EPYC).", "optB88-vdW single point on a slab in our DFT code, with a search for lower electronic states, 2 runs (84 to 90 atoms): 52 s each on 16 vCPUs (AMD EPYC).", "RPBE single point on a slab in our DFT code, with a search for lower electronic states, 2 runs (84 to 90 atoms): 26 to 62 s each on 16 vCPUs (AMD EPYC).", "searches for saddles and their ends with a learned potential, and not DFT (90 atoms): 29 s on one shared H100.", "rev-vdW-DF2 force constants of an adsorbate by finite differences in our DFT code (90 atoms): 585 s on 16 vCPUs (AMD EPYC)."]}